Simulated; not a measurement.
{"formula": "Ba3InHf2O9", "space_group": "P-3m1", "property": "magnetic moments under pressure", "method": {"name": "r²SCAN, from cells of slightly less and more volume with the shape and atoms relaxed, at 0 K", "program": "dft", "known_error": "In our tests of r²SCAN on three strongly magnetic metals, the net moment's fall with pressure was within 12% of the measured one in two of them, but three times too small in YFe₂, and in 29 crystals whose d ln m/d ln V was 1 or more, another meta-GGA found no magnetic order in half, and typically differed by a factor of two in the rest."}, "notes": ["The values leave out spin–orbit coupling.", "The remaining notes are on the crystal's structure and ground state.", "r²SCAN can give a metal moments that are too large, or that the real one lacks, and can choose the wrong order."], "caution": "The crystal's structure or ground state is in some doubt; see the notes after the results.", "values": {"log_moment_slope_with_log_volume": 0.46, "hydrostatic_bulk_modulus_GPa": 144}, "structure": {"cell": {"a": 5.94, "c": 7.296}, "sites": [["Ba", "1a", 0, 0, 0], ["Ba", "2d", "1/3", "2/3", 0.3387], ["In", "1b", 0, 0, 0.5], ["Hf", "2d", "1/3", "2/3", 0.8348], ["O", "3e", 0.5, 0, 0], ["O", "6i", 0.1701, 0.8299, 0.6719]], "relaxed_in": "r²SCAN", "starting_structure": "a calculated one from the Alexandria database"}, "ground_state": {"method": "r²SCAN", "program": "dft", "energy_above_hull_meV_per_atom": 45, "magnetic_order": "ferromagnetic", "kind_of_order_is_decided_in_this_method": false}, "notes_on_the_results": {"notes": ["With 2% less and more volume (steps of 0.02 in ln V), and the shape and atoms relaxed, in the same magnetic order, the pressure changes by +2.99 and −2.78 GPa, which is a bulk modulus of 144 GPa. Each 1% of volume changes a by 0.34% and c by 0.32%.", "The integral of the spin density's size, which is 0.08 μB per atom, changes by −0.93% when squeezed and by +0.92% when stretched, so d ln m/d ln V is 0.46. The net moment doesn't change.", "The remaining notes are on the crystal's structure and ground state.", "The magnetic order is undecided, since the lowest states are too close to rank with confidence.", "The ground state's Fermi level lies about 0.2 eV below a gap of about 5.0 eV, with 1 hole between them for every 15 atoms. The crystal's carriers and moments are those of holes in its anions' p bands. A functional without exact exchange spreads such holes too far, and so can a hybrid on the same symmetric structure. A real crystal would probably trap them, on single anions or in bonds between two, and not be a magnetic metal."]}, "run_times": {"this_property": ["r²SCAN relaxation in a fixed cell, 5 runs (15 atoms, 525 k-points, spin-polarised): from 31 s (1 step) to 81 s (4 steps) on 16 vCPUs, summing to 4.3 min."]}}